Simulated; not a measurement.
{"formula": "DyNiP", "space_group": "P6_3/mmc", "property": "shifts of the vibrations at Γ with pressure", "method": {"name": "harmonic modes at Γ, from force constants by perturbation theory in r²SCAN, in cells with 2% less and more volume, with the shape and atoms relaxed", "program": "Our DFT code, with our own scripts for the modes and their slopes", "known_error": "In our only test on a metal, Sb, the slope was nearly twice the measured one, while in 14 insulators without moments, half of 62 measured slopes, all under 10 cm⁻¹ per GPa, were met within 0.4."}, "notes": ["A Grüneisen parameter is −d ln ν/d ln V, and a slope is that times the frequency over the bulk modulus, both at zero pressure and 0 K.", "In our tests, two codes' Grüneisen parameters differed by up to 0.15 for lines above 170 cm⁻¹, and mostly by up to 0.4 for those from 90 to 150, and none under 90 was compared. For a line near 90 cm⁻¹ that pressure softens fast, they were −5.9 and −4.4.", "In our tests on 20 non-magnetic metals in r²SCAN, 1.5 times the k-points along each axis changed the highest line's Grüneisen parameter by 3% or less in 18, and by 10 and 14% in the other two.", "The k-points can move a metal's low modes far: in our tests a denser mesh raised one by half in one metal, and made a large imaginary one real in another.", "Our tests of these vibrations against measurement had no crystal with a partly filled 4f shell in the core.", "The remaining notes are on the crystal's structure and ground state.", "Dy is calculated as trivalent, with its 4f electrons held in the core, so their moment and levels are left out. Its PAW file is pslibrary's, regenerated with an added f projector that was set by agreement with VASP."], "caution": "Some of these results are doubtful; see the notes after them.", "structure": {"cell": {"a": 3.872, "c": 15.427}, "sites": [["Dy", "2a", 0, 0, 0], ["Dy", "2b", 0, 0, 0.25], ["Ni", "4f", "1/3", "2/3", 0.1284], ["P", "4f", "1/3", "2/3", 0.623]], "relaxed_in": "r²SCAN", "starting_structure": "a calculated one from the Materials Project"}, "values": {"highest_mode_slope_cm-1_per_GPa": 4.5, "highest_mode_gruneisen_parameter": 1.68, "least_gruneisen_parameter_of_modes_from_50_cm-1": 0.0, "modes": [{"frequency_cm-1": 59, "symmetry": "E2g", "allowed_in": "Raman", "gruneisen_parameter": 2.1, "slope_cm-1_per_GPa": 1.0, "kinetic_energy_and_motion": "Dy 74%, Ni 18%"}, {"frequency_cm-1": 61, "symmetry": "E2u", "allowed_in": "neither Raman nor infrared", "gruneisen_parameter": 2.0, "slope_cm-1_per_GPa": 0.9, "kinetic_energy_and_motion": "Dy 70%, Ni 20%"}, {"frequency_cm-1": 79, "symmetry": "B2u", "allowed_in": "neither Raman nor infrared", "gruneisen_parameter": 0.4, "slope_cm-1_per_GPa": 0.2, "kinetic_energy_and_motion": "Dy 55%, Ni 44%"}, {"frequency_cm-1": 87, "symmetry": "B1g", "allowed_in": "neither Raman nor infrared", "gruneisen_parameter": 1.9, "slope_cm-1_per_GPa": 1.2, "kinetic_energy_and_motion": "Dy 78%, Ni 16%"}, {"frequency_cm-1": 92, "symmetry": "E1u", "allowed_in": "infrared", "gruneisen_parameter": 2.1, "slope_cm-1_per_GPa": 1.5, "kinetic_energy_and_motion": "Dy 100%"}, {"frequency_cm-1": 120, "symmetry": "B2u", "allowed_in": "neither Raman nor infrared", "gruneisen_parameter": 0.0, "slope_cm-1_per_GPa": 0.0, "kinetic_energy_and_motion": "Ni 53%, Dy 36%"}, {"frequency_cm-1": 126, "symmetry": "A2u", "allowed_in": "infrared", "gruneisen_parameter": 1.6, "slope_cm-1_per_GPa": 1.5, "kinetic_energy_and_motion": "Dy 96%"}, {"frequency_cm-1": 128, "symmetry": "E1g", "allowed_in": "Raman", "gruneisen_parameter": 2.1, "slope_cm-1_per_GPa": 2.1, "kinetic_energy_and_motion": "Ni 73%, P 27%"}, {"frequency_cm-1": 131, "symmetry": "A1g", "allowed_in": "Raman", "gruneisen_parameter": 0.2, "slope_cm-1_per_GPa": 0.2, "kinetic_energy_and_motion": "Ni 98%"}, {"frequency_cm-1": 134, "symmetry": "A2u", "allowed_in": "infrared", "gruneisen_parameter": 1.8, "slope_cm-1_per_GPa": 1.8, "kinetic_energy_and_motion": "Ni 72%, Dy 28%"}, {"frequency_cm-1": 136, "symmetry": "E2g", "allowed_in": "Raman", "gruneisen_parameter": 2.2, "slope_cm-1_per_GPa": 2.3, "kinetic_energy_and_motion": "Ni 55%, Dy 26%, P 19%"}, {"frequency_cm-1": 144, "symmetry": "E2u", "allowed_in": "neither Raman nor infrared", "gruneisen_parameter": 2.2, "slope_cm-1_per_GPa": 2.4, "kinetic_energy_and_motion": "Ni 54%, Dy 29%, P 16%"}, {"frequency_cm-1": 145, "symmetry": "B1g", "allowed_in": "neither Raman nor infrared", "gruneisen_parameter": 1.1, "slope_cm-1_per_GPa": 1.3, "kinetic_energy_and_motion": "Ni 84%"}, {"frequency_cm-1": 147, "symmetry": "E1u", "allowed_in": "infrared", "gruneisen_parameter": 2.2, "slope_cm-1_per_GPa": 2.5, "kinetic_energy_and_motion": "Ni 50%, Dy 36%"}, {"frequency_cm-1": 228, "symmetry": "A2u", "allowed_in": "infrared", "gruneisen_parameter": 1.33, "slope_cm-1_per_GPa": 2.3, "kinetic_energy_and_motion": "P 87%"}, {"frequency_cm-1": 237, "symmetry": "B2u", "allowed_in": "neither Raman nor infrared", "gruneisen_parameter": 1.63, "slope_cm-1_per_GPa": 2.9, "kinetic_energy_and_motion": "P 88%"}, {"frequency_cm-1": 244, "symmetry": "B1g", "allowed_in": "neither Raman nor infrared", "gruneisen_parameter": 1.48, "slope_cm-1_per_GPa": 2.8, "kinetic_energy_and_motion": "P 92%"}, {"frequency_cm-1": 250, "symmetry": "A1g", "allowed_in": "Raman", "gruneisen_parameter": 1.39, "slope_cm-1_per_GPa": 2.7, "kinetic_energy_and_motion": "P 98%"}, {"frequency_cm-1": 347, "symmetry": "E2u", "allowed_in": "neither Raman nor infrared", "gruneisen_parameter": 1.58, "slope_cm-1_per_GPa": 4.2, "kinetic_energy_and_motion": "P 73%, Ni 26%; stretches Ni–P"}, {"frequency_cm-1": 348, "symmetry": "E1g", "allowed_in": "Raman", "gruneisen_parameter": 1.69, "slope_cm-1_per_GPa": 4.5, "kinetic_energy_and_motion": "P 73%, Ni 27%; stretches Ni–P"}, {"frequency_cm-1": 350, "symmetry": "E1u", "allowed_in": "infrared", "gruneisen_parameter": 1.6, "slope_cm-1_per_GPa": 4.3, "kinetic_energy_and_motion": "P 73%, Ni 27%; stretches Ni–P"}, {"frequency_cm-1": 351, "symmetry": "E2g", "allowed_in": "Raman", "gruneisen_parameter": 1.68, "slope_cm-1_per_GPa": 4.5, "kinetic_energy_and_motion": "P 73%, Ni 27%; stretches Ni–P"}], "bulk_modulus_GPa": 131, "percent_change_of_axes_for_1_percent_of_volume": {"a": 0.22, "c": 0.56}}, "ground_state": {"method": "r²SCAN", "program": "our DFT code", "energy_above_hull_meV_per_atom": 0, "magnetic_order_without_4f_moments": "none"}, "notes_on_the_results": {"notes": ["If it's really a metal, free electrons largely hide the infrared lines.", "A separate calculation of its harmonic spectrum, by frozen waves, found no imaginary mode at its own wavevectors."]}, "run_times": {"this_property": ["Our DFT code, r²SCAN relaxation in a fixed cell, 5 runs (12 atoms, 676 k-points): from 6 s (1 step) to 39 s (4 steps) on 16 vCPUs, summing to 87 s.", "Our DFT code, r²SCAN DFPT Γ-point phonons with their ground state, 3 runs (12 atoms, 676 k-points): 16 to 18 min each on 16 vCPUs (Intel Xeon), summing to 53 min.", "Together these used 14 vCPU-hours."]}}